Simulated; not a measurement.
{"series": "Metals through monolayer 1H-MoS₂ with one S vacancy in the upper face, at 6% biaxial tension", "what_changes": "the metal", "about": "These values are gathered from the members' own records, and the series may have further members that aren't given here. A pair of members is compared in the methods that have both. The methods disagree on it if two put it in opposite orders, each by more than any stated margin, and it's otherwise too close to tell if one is within that margin. Signs are counted likewise. A percentage is null where the mean size is within the margin. Agreement between methods doesn't show that they're right.", "quantities": [{"quantity": "the barrier for one neutral atom to pass through, from where it lands on the upper face (0 where it falls into the opening; a low one can hide a deep trap, as it leaves out the energy to get away), in eV", "methods_and_checks": ["Plane-wave PAW DFT in our DFT code, on a neutral, free-standing sheet. r²SCAN+rVV10 (in TaS₂ and NbS₂, rev-vdW-DF2) relaxed the minima and paths, which the learned potential PET-MAD-S 1.6 proposed, and the other functionals are single points at its structures. The barriers are unchecked, as we found no measured one for a metal's passage through a known opening. Against related measurements, mostly on supported sheets or bulk crystals, r²SCAN+rVV10 missed two of our marks. Taking a top under the free atom's energy plus 0.3 eV as passable, it gave 4 of 5 reported outcomes (3 of them inferred with DFT's help), but not the only one that was blocked, Au at bilayer silica. For K on graphene it gave a binding 46% (0.46 eV) stronger, and a height just over 7% lower, than those on graphite, against marks of 25% and 7%. It met our marks on 6 bond lengths in graphene's holes (1.2% off on average; 4 are EXAFS fits of N-doped carbon powders) and on adatoms' sites and magnetism (5 of 6 right, but not Co's site). The search can miss a lower path or minimum. A second one, with other random starts and twice the effort, moved 5 of 58 random cases' barriers by over 0.1 eV: one down by 0.4 eV (53%), and four up by 8 to 14%. Another learned potential led DFT to a barrier over 0.1 eV lower in 2 of 27 (by 4 to 5%), and to such a deeper minimum in 1 of 28 (by 7% of its binding). Cells about twice as large moved 10 barriers by 0.05 eV on average (1.5% of their mean, but 45% of the smallest), and their binding energies by up to 7%, though the cases that depend most on the k-mesh weren't among them. In 4 cases VASP, on the same structures, differed by up to 0.02 eV in the barrier (at most 8%) and up to 0.13 eV in the binding energy (29% of that one)."], "members": [{"member": "Li", "r²SCAN+rVV10": 1.91, "HSE06+rVV10": 1.08, "rev-vdW-DF2": 2.21, "RPBE": 2.37}, {"member": "Na", "r²SCAN+rVV10": 3.4, "HSE06+rVV10": 2.54, "rev-vdW-DF2": 3.64, "RPBE": 3.82}, {"member": "Al", "note": "On the way from below the atom meets a trap, out of which it has to climb about 2.0 eV in r²SCAN+rVV10, more than the barrier from that side. In r²SCAN+rVV10 the cell's moment is 1 μB at the upper landing and 3 at the top, so the barrier assumes that the spin changes freely on the way.", "r²SCAN+rVV10": 2.08, "HSE06+rVV10": 1.47, "rev-vdW-DF2": 2.68, "RPBE": 2.56}, {"member": "Ti", "note": "From above the atom can stop at a height of 1.2 Å, but a way that never rises more than 0.1 eV above that leads on to a minimum that is 0.06 eV lower, in r²SCAN+rVV10 on the coarser k-mesh, if the spin changes freely. So that minimum is taken as the landing. In r²SCAN+rVV10 the cell's moment is 0 μB at the upper landing and 2 at the top, so the barrier assumes that the spin changes freely on the way. In r²SCAN+rVV10 the opening holds the atom 2.0 eV more tightly than the perfect sheet does, so getting away costs more than passing.", "r²SCAN+rVV10": 0.93, "HSE06+rVV10": 0.59, "rev-vdW-DF2": 1.21, "RPBE": 1.26}, {"member": "Cr", "note": "On the way from below the atom meets a trap, out of which it has to climb about 0.9 eV in r²SCAN+rVV10, more than the barrier from that side. A negative barrier means that those single points put the top's structure under the landing's, so that they show no barrier at that structure.", "r²SCAN+rVV10": 0.91, "HSE06+rVV10": 0.84, "rev-vdW-DF2": 0.67, "RPBE": 1.01}, {"member": "Ni", "note": "From below the atom can stop at a height of -1.5 Å, but a way that never rises more than 0.1 eV above that leads on to a minimum that is 0.18 eV lower, in r²SCAN+rVV10 on the coarser k-mesh. So that minimum is taken as the landing. In r²SCAN+rVV10 the cell's moment is 0 μB at the upper landing and 2 at the top, so the barrier assumes that the spin changes freely on the way.", "r²SCAN+rVV10": 0.7, "HSE06+rVV10": 0.13, "rev-vdW-DF2": 1.24, "RPBE": 1.5}, {"member": "Cu", "note": "On the way from below the atom meets a trap, out of which it has to climb about 1.1 eV in r²SCAN+rVV10, more than the barrier from that side.", "r²SCAN+rVV10": 1.12, "HSE06+rVV10": 0.51, "rev-vdW-DF2": 1.59, "RPBE": 1.89}, {"member": "Mo", "note": "From above the atom can stop at a height of 1.7 Å, but a way that never rises more than 0.1 eV above that leads on to a minimum that is 0.71 eV lower, in r²SCAN+rVV10 on the coarser k-mesh, if the spin changes freely. So that minimum is taken as the landing. In r²SCAN+rVV10 the opening holds the atom 2.6 eV more tightly than the perfect sheet does, so getting away costs more than passing.", "r²SCAN+rVV10": 1.13, "HSE06+rVV10": 0.88, "rev-vdW-DF2": 1.15, "RPBE": 1.23}, {"member": "Ru", "note": "In r²SCAN+rVV10 the cell's moment is 0 μB at the upper landing and 2 at the top, so the barrier assumes that the spin changes freely on the way. In r²SCAN+rVV10 the opening holds the atom 2.0 eV more tightly than the perfect sheet does, so getting away costs more than passing.", "r²SCAN+rVV10": 1.08, "HSE06+rVV10": 0.33, "rev-vdW-DF2": 1.33, "RPBE": 1.5}, {"member": "Rh", "note": "In r²SCAN+rVV10 the opening holds the atom 1.7 eV more tightly than the perfect sheet does, so getting away costs more than passing.", "r²SCAN+rVV10": 1.32, "HSE06+rVV10": 0.91, "rev-vdW-DF2": 1.35, "RPBE": 1.48}, {"member": "Pd", "note": "On the way from below the atom meets a trap, out of which it has to climb about 2.0 eV in r²SCAN+rVV10, more than the barrier from that side.", "r²SCAN+rVV10": 2.02, "HSE06+rVV10": 1.12, "rev-vdW-DF2": 2.39, "RPBE": 2.64}, {"member": "Ag", "note": "On the way from below the atom meets a trap, out of which it has to climb about 2.5 eV in r²SCAN+rVV10, more than the barrier from that side.", "r²SCAN+rVV10": 2.49, "HSE06+rVV10": 1.69, "rev-vdW-DF2": 2.86, "RPBE": 3.16}, {"member": "In", "note": "In r²SCAN+rVV10 the cell's moment is 3 μB at the upper landing and 1 at the top, so the barrier assumes that the spin changes freely on the way.", "r²SCAN+rVV10": 3.31, "HSE06+rVV10": 2.55, "rev-vdW-DF2": 3.37, "RPBE": 3.56}, {"member": "Ta", "r²SCAN+rVV10": 1.29, "HSE06+rVV10": 1.25, "rev-vdW-DF2": 1.28, "RPBE": 1.35}, {"member": "W", "note": "In r²SCAN+rVV10 the cell's moment is 0 μB at the upper landing and 2 at the top, so the barrier assumes that the spin changes freely on the way.", "r²SCAN+rVV10": 1.09, "HSE06+rVV10": 0.8, "rev-vdW-DF2": 1.33, "RPBE": 1.34}, {"member": "Ir", "r²SCAN+rVV10": 1.1, "HSE06+rVV10": 0.26, "rev-vdW-DF2": 1.44, "RPBE": 1.53}, {"member": "Pt", "note": "A negative barrier means that those single points put the top's structure under the landing's, so that they show no barrier at that structure. In r²SCAN+rVV10 the opening holds the atom 2.7 eV more tightly than the perfect sheet does, so getting away costs more than passing.", "r²SCAN+rVV10": 1.97, "HSE06+rVV10": 1.04, "rev-vdW-DF2": 2.33, "RPBE": 2.5}, {"member": "Au", "note": "On the way from below the atom meets a trap, out of which it has to climb about 2.5 eV in r²SCAN+rVV10, more than the barrier from that side. The highest hop stays outside the sheet, on one face, so the crossing itself is easier than the barrier. In r²SCAN+rVV10 the cell's moment is 1 μB at the upper landing and 3 at the top, so the barrier assumes that the spin changes freely on the way. In r²SCAN+rVV10 the opening holds the atom 2.8 eV more tightly than the perfect sheet does, so getting away costs more than passing.", "r²SCAN+rVV10": 2.58, "HSE06+rVV10": 2.32, "rev-vdW-DF2": 2.73, "RPBE": 2.53}], "agreement": {"margin": 0.1, "all methods": {"on_each_member's_sign": {"agree": 18, "disagree": 0}, "on_each_pair's_order": {"agree": 99, "disagree": 27, "too_close_to_tell": 27}}, "HSE06+rVV10 against r²SCAN+rVV10": {"on_each_member's_sign": {"agree": 18, "disagree": 0}, "on_each_pair's_order": {"agree": 122, "disagree": 8, "too_close_to_tell": 23}, "mean_difference": -0.562, "mean_absolute_difference_as_percent_of_the_mean_size": 33.3, "mean_absolute_difference_in_changes_between_members_as_percent_of_their_mean_size": 37.1}, "rev-vdW-DF2 against r²SCAN+rVV10": {"on_each_member's_sign": {"agree": 18, "disagree": 0}, "on_each_pair's_order": {"agree": 119, "disagree": 4, "too_close_to_tell": 30}, "mean_difference": 0.243, "mean_absolute_difference_as_percent_of_the_mean_size": 16.0, "mean_absolute_difference_in_changes_between_members_as_percent_of_their_mean_size": 26.3}, "RPBE against r²SCAN+rVV10": {"on_each_member's_sign": {"agree": 18, "disagree": 0}, "on_each_pair's_order": {"agree": 114, "disagree": 10, "too_close_to_tell": 29}, "mean_difference": 0.378, "mean_absolute_difference_as_percent_of_the_mean_size": 22.7, "mean_absolute_difference_in_changes_between_members_as_percent_of_their_mean_size": 31.6}}}, {"quantity": "the atom's binding energy in the deepest minimum that was found at the opening with the sheet's atoms in their places, from the free atom (positive where it binds), in eV", "methods_and_checks": ["Plane-wave PAW DFT in our DFT code, on a neutral, free-standing sheet. r²SCAN+rVV10 (in TaS₂ and NbS₂, rev-vdW-DF2) relaxed the minima and paths, which the learned potential PET-MAD-S 1.6 proposed, and the other functionals are single points at its structures. The barriers are unchecked, as we found no measured one for a metal's passage through a known opening. Against related measurements, mostly on supported sheets or bulk crystals, r²SCAN+rVV10 missed two of our marks. Taking a top under the free atom's energy plus 0.3 eV as passable, it gave 4 of 5 reported outcomes (3 of them inferred with DFT's help), but not the only one that was blocked, Au at bilayer silica. For K on graphene it gave a binding 46% (0.46 eV) stronger, and a height just over 7% lower, than those on graphite, against marks of 25% and 7%. It met our marks on 6 bond lengths in graphene's holes (1.2% off on average; 4 are EXAFS fits of N-doped carbon powders) and on adatoms' sites and magnetism (5 of 6 right, but not Co's site). The search can miss a lower path or minimum. A second one, with other random starts and twice the effort, moved 5 of 58 random cases' barriers by over 0.1 eV: one down by 0.4 eV (53%), and four up by 8 to 14%. Another learned potential led DFT to a barrier over 0.1 eV lower in 2 of 27 (by 4 to 5%), and to such a deeper minimum in 1 of 28 (by 7% of its binding). Cells about twice as large moved 10 barriers by 0.05 eV on average (1.5% of their mean, but 45% of the smallest), and their binding energies by up to 7%, though the cases that depend most on the k-mesh weren't among them. In 4 cases VASP, on the same structures, differed by up to 0.02 eV in the barrier (at most 8%) and up to 0.13 eV in the binding energy (29% of that one)."], "members": [{"member": "Li", "r²SCAN+rVV10": 3.19, "HSE06+rVV10": 3.23, "rev-vdW-DF2": 3.08, "RPBE": 2.87}, {"member": "Na", "r²SCAN+rVV10": 2.8, "HSE06+rVV10": 2.79, "rev-vdW-DF2": 2.54, "RPBE": 2.34}, {"member": "Al", "r²SCAN+rVV10": 4.04, "HSE06+rVV10": 4.06, "rev-vdW-DF2": 4.07, "RPBE": 3.46}, {"member": "Ti", "r²SCAN+rVV10": 5.45, "HSE06+rVV10": 5.16, "rev-vdW-DF2": 6.15, "RPBE": 5.37}, {"member": "Cr", "r²SCAN+rVV10": 3.22, "HSE06+rVV10": 3.0, "rev-vdW-DF2": 3.5, "RPBE": 2.89}, {"member": "Ni", "r²SCAN+rVV10": 4.32, "HSE06+rVV10": 3.38, "rev-vdW-DF2": 4.94, "RPBE": 4.16}, {"member": "Cu", "r²SCAN+rVV10": 3.62, "HSE06+rVV10": 3.07, "rev-vdW-DF2": 3.57, "RPBE": 2.96}, {"member": "Mo", "r²SCAN+rVV10": 4.67, "HSE06+rVV10": 4.61, "rev-vdW-DF2": 5.77, "RPBE": 4.52}, {"member": "Ru", "r²SCAN+rVV10": 5.28, "HSE06+rVV10": 4.82, "rev-vdW-DF2": 6.09, "RPBE": 4.78}, {"member": "Rh", "r²SCAN+rVV10": 5.08, "HSE06+rVV10": 4.72, "rev-vdW-DF2": 5.54, "RPBE": 4.39}, {"member": "Pd", "r²SCAN+rVV10": 4.77, "HSE06+rVV10": 3.94, "rev-vdW-DF2": 4.81, "RPBE": 3.89}, {"member": "Ag", "r²SCAN+rVV10": 3.06, "HSE06+rVV10": 2.78, "rev-vdW-DF2": 3.05, "RPBE": 2.28}, {"member": "In", "r²SCAN+rVV10": 3.05, "HSE06+rVV10": 3.09, "rev-vdW-DF2": 2.93, "RPBE": 2.31}, {"member": "Ta", "r²SCAN+rVV10": 7.32, "HSE06+rVV10": 7.47, "rev-vdW-DF2": 7.49, "RPBE": 6.5}, {"member": "W", "r²SCAN+rVV10": 6.16, "HSE06+rVV10": 6.21, "rev-vdW-DF2": 6.99, "RPBE": 5.72}, {"member": "Ir", "r²SCAN+rVV10": 6.02, "HSE06+rVV10": 5.48, "rev-vdW-DF2": 6.65, "RPBE": 5.43}, {"member": "Pt", "r²SCAN+rVV10": 6.24, "HSE06+rVV10": 5.64, "rev-vdW-DF2": 6.5, "RPBE": 5.41}, {"member": "Au", "r²SCAN+rVV10": 3.92, "HSE06+rVV10": 3.57, "rev-vdW-DF2": 3.88, "RPBE": 2.91}], "agreement": {"margin": 0.1, "all methods": {"on_each_member's_sign": {"agree": 18, "disagree": 0}, "on_each_pair's_order": {"agree": 129, "disagree": 9, "too_close_to_tell": 15}}, "HSE06+rVV10 against r²SCAN+rVV10": {"on_each_member's_sign": {"agree": 18, "disagree": 0}, "on_each_pair's_order": {"agree": 140, "disagree": 4, "too_close_to_tell": 9}, "mean_difference": -0.288, "mean_absolute_difference_as_percent_of_the_mean_size": 7.0, "mean_absolute_difference_in_changes_between_members_as_percent_of_their_mean_size": 24.0}, "rev-vdW-DF2 against r²SCAN+rVV10": {"on_each_member's_sign": {"agree": 18, "disagree": 0}, "on_each_pair's_order": {"agree": 143, "disagree": 3, "too_close_to_tell": 7}, "mean_difference": 0.297, "mean_absolute_difference_as_percent_of_the_mean_size": 7.9, "mean_absolute_difference_in_changes_between_members_as_percent_of_their_mean_size": 30.1}, "RPBE against r²SCAN+rVV10": {"on_each_member's_sign": {"agree": 18, "disagree": 0}, "on_each_pair's_order": {"agree": 137, "disagree": 2, "too_close_to_tell": 14}, "mean_difference": -0.557, "mean_absolute_difference_as_percent_of_the_mean_size": 12.2, "mean_absolute_difference_in_changes_between_members_as_percent_of_their_mean_size": 20.6}}}]}